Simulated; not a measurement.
{"formula": "TlTaS3", "space_group": "Pnma", "property": "the gap and the moments in a hybrid functional", "method": {"name": "a hybrid functional, starting from the crystal as relaxed in r²SCAN", "program": "dft", "settings": {"hybrid": "B3LYP"}, "run_in": "B3LYP", "as_run": ["The DFT code calculated the crystal as relaxed in r²SCAN, with no atom moved, in B3LYP, which has 20% exact exchange at every range, with parameters fitted to molecules."], "in_general": "Bands and any moments are made self-consistent in the hybrid from the ground state's magnetic order, with atoms held and without spin–orbit coupling. The less a crystal screens, the more exact exchange it needs. In our tests against 125 nonmagnetic solids' measured gaps, HSE06 was mostly nearer where PBE0 gave under 5 eV, which averaged 0.5 too wide. PBE0 was nearer above. Beyond 6.5 eV both fell short. The DFT code gives the levels and the moments, and our own scripts find the band edges among them.", "caveats": ["Spin–orbit coupling, which is left out, may narrow this gap. In our tests on 202 insulators with thallium, pooled over methods from PBE and r²SCAN to hybrids and G₀W₀, it took 0.15 eV off the gap in the median, and up to 1.0."]}, "notes": ["The DFT code calculated the crystal as relaxed in r²SCAN, with no atom moved, in B3LYP, which has 20% exact exchange at every range, with parameters fitted to molecules."], "values": {"band_gap_by_B3LYP_in_eV": 1.56}, "structure": {"cell": {"a": 9.34, "b": 3.519, "c": 14.456}, "sites": [["Tl", "4c", 0.0253, 0.25, 0.1726], ["Ta", "4c", 0.3389, 0.25, 0.9305], ["S", "4c", 0.2461, 0.25, 0.7875], ["S", "4c", 0.3082, 0.25, 0.5], ["S", "4c", 0.479, 0.25, 0.0982]], "relaxed_in": "r²SCAN", "starting_structure": "a measured one from the Crystallography Open Database"}, "notes_on_the_results": {"notes": ["Band gap (B3LYP): 1.56 eV, indirect, from a point near k = (0.08, 0, 0) to a point near k = (0.25, 0, 0). At their nearest, the two edges' k-points lie 0.11 Å⁻¹ apart. The least direct gap is 1.58 eV, at a point near k = (0.17, 0, 0). Spin–orbit coupling, which is left out, may narrow this gap. In our tests on 202 insulators with thallium, pooled over methods from PBE and r²SCAN to hybrids and G₀W₀, it took 0.15 eV off the gap in the median, and up to 1.0. r²SCAN's own gap is 0.72 eV, and its least direct gap is 0.74 eV. Here k is in the reciprocal axes of the conventional cell."]}, "run_times": {"this_calculation": ["B3LYP single point (20 atoms, 32 k-points): 41 s on 32 vCPUs (AMD EPYC).", "B3LYP single point with band energies (20 atoms, 32 k-points, bands at 5 k-points): 26 s on 32 vCPUs (AMD EPYC).", "Together these used 36 vCPU-minutes."]}}